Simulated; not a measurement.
{"material": "amorphous Ni₆₁Au₂₂B₁₇", "nominal_atomic_percent": {"Au": 22.0, "B": 17.0, "Ni": 61.0}, "how_its_cells_were_made": "The learned potential PET-MAD-S 1.6 cooled 6 melts of about 100 atoms (starting temperature 3600 to 4000 K) at 98 to 110 K/ps, with its pressure corrected to DFT's, to 45% of their starting temperature, and then to 300 K in a few ps. VASP, in r²SCAN at one k-point, without spin, then relaxed each glass's atoms and volume at 0 K. So fast a quench leaves more disorder than a real glass has, and the composition may really crystallise or unmix.", "caution": "Some of these results are doubtful; see the notes after them.", "cell": "Number 2 of 6. One cell's values scatter about the glass's.", "atoms_in_the_cell": {"Au": 23, "B": 17, "Ni": 62}, "structure": {"method": "A learned potential's quench, relaxed in r²SCAN by VASP.", "cubic_cell_side_angstrom": 10.574, "positions_angstrom": {"Au": [[5.35, 10.24, 9.97], [6.65, 5.24, 8.96], [0.81, 2.75, 9.71], [5.25, 8.19, 5.22], [0.61, 7.46, 7.44], [4.8, 7.39, 9.6], [3.71, 4.21, 5.42], [9.26, 9.5, 7.55], [4.41, 4.29, 2.52], [3.25, 10.08, 5.05], [5.14, 6.0, 6.9], [8.02, 9.9, 10.1], [3.21, 8.04, 7.08], [10.23, 8.21, 10.03], [1.15, 4.87, 6.98], [1.98, 2.47, 1.89], [3.04, 5.33, 8.93], [3.05, 6.67, 4.31], [6.45, 2.32, 9.69], [9.73, 8.28, 5.07], [6.71, 8.27, 7.89], [3.93, 3.18, 10.53], [3.64, 6.68, 1.44]], "B": [[7.38, 6.94, 1.72], [0.42, 4.27, 4.95], [5.83, 1.74, 7.35], [8.56, 3.36, 2.03], [0.6, 5.21, 2.12], [10.41, 8.01, 2.61], [2.22, 1.25, 8.79], [1.64, 9.44, 10.13], [8.59, 2.91, 9.43], [9.07, 5.88, 9.79], [0.45, 1.1, 5.89], [8.83, 0.29, 1.79], [8.01, 5.45, 4.49], [0.96, 0.49, 2.12], [9.33, 3.75, 6.38], [7.4, 10.57, 4.12], [4.86, 10.1, 1.8]], "Ni": [[5.99, 8.41, 1.19], [10.28, 3.85, 1.06], [6.04, 5.13, 4.61], [9.45, 4.34, 8.44], [0.73, 10.51, 8.71], [9.24, 0.32, 5.22], [8.04, 2.61, 7.38], [8.11, 4.32, 0.18], [3.44, 2.01, 3.9], [7.73, 4.98, 6.66], [4.83, 3.61, 8.09], [10.02, 10.01, 3.07], [1.15, 9.24, 1.45], [10.36, 0.35, 0.46], [8.68, 8.64, 1.62], [4.19, 1.39, 8.59], [5.39, 0.21, 3.75], [9.99, 2.53, 4.89], [6.85, 0.14, 1.77], [4.22, 8.67, 2.95], [3.44, 9.11, 0.65], [0.49, 6.45, 3.72], [5.05, 10.25, 7.02], [1.13, 6.93, 1.39], [1.48, 8.66, 3.74], [2.6, 2.99, 7.83], [7.46, 4.95, 2.6], [8.81, 6.73, 8.03], [0.44, 5.66, 9.75], [5.73, 2.67, 3.94], [8.6, 6.93, 3.32], [2.89, 0.04, 2.53], [2.2, 0.87, 6.92], [5.81, 6.76, 3.01], [1.79, 4.41, 3.54], [10.11, 1.87, 2.49], [2.16, 7.6, 9.74], [7.35, 9.52, 5.75], [7.01, 8.81, 3.4], [7.89, 3.51, 4.78], [9.72, 4.45, 3.36], [7.68, 7.23, 10.29], [4.29, 1.77, 6.1], [7.14, 0.38, 7.88], [2.02, 4.76, 0.78], [9.44, 6.19, 1.2], [8.45, 1.9, 0.67], [0.01, 2.36, 7.29], [3.04, 9.85, 8.78], [6.02, 5.74, 0.83], [0.88, 9.75, 6.07], [2.31, 0.66, 0.11], [9.69, 5.67, 5.59], [6.83, 1.28, 5.58], [9.26, 1.2, 8.92], [6.55, 2.98, 1.67], [4.68, 1.49, 1.78], [1.19, 0.81, 4.1], [7.47, 7.05, 5.54], [7.94, 1.66, 3.29], [1.7, 2.75, 5.45], [6.05, 3.41, 6.23]]}}, "density": {"method": "The volume that VASP's r²SCAN gave after the learned potential's quench.", "known_error": "Against 31 measured amorphous metals it was 3% high on average, and its root-mean-square error in a change was 9%.", "g_per_cm3": 11.7}, "resistivity": {"method": "Calculated by the Kubo–Greenwood formula, in r²SCAN without spin, by our plane-wave PAW DFT code, at 500 eV on a shifted 3×3×3 mesh. The formula's delta function is broadened to a half-width of 0.1 eV at 1/e of its height. The conductivity is averaged over the axes. The structure is VASP's relaxed one, with no thermal motion, so the temperature enters only by the Fermi function. Spin–orbit coupling, localisation beyond the cell, and a real sample's impurities, voids and surfaces are left out.", "known_error": "It narrowly missed our bar on 93 measured amorphous metals with under 40% of Mn, Fe and Co. It was about 10% low on average, and the root-mean-square error of the logarithm was 26% (32% among films), against 53% for one constant. By a split made afterwards, the 71 that are based on transition metals give 21% against 28%, with 83% of clearly different pairs in the right order, where our bar is 85%. All ten that measure over 300 µΩ cm came out at 0.4 to 0.7 of that. Only one of the 93 held nitrogen, and none was a boride or phosphide of an early transition metal.", "cautions": ["Some of these results are doubtful; see the notes after them."], "at_300_k_microohm_cm": 91.6, "at_other_broadenings_microohm_cm": {"0.05 eV": 84.8, "0.2 eV": 107.0, "0.4 eV": 128.0}, "notes_on_the_results": {"cautions": ["In this cell, the program found no broadening at which the conductivity is level at 300 K.", "Among the 16 checked alloys that were calculated at under 100 µΩ cm, one constant did nearly as well as this method (27% against 24%), and so good a conductor can need a larger cell."]}}, "density_of_states": {"method": "Our sums over the same levels, in r²SCAN without spin, by our plane-wave PAW DFT code, each broadened by exp(−x²/s²) with s = 0.15 eV, and counting both spins.", "known_error": "It wasn't checked against measurements. A measured Sommerfeld coefficient is larger than the bare one, by the electrons' coupling to vibrations and spins.", "at_the_fermi_level_per_ev_and_atom": 0.7}, "notes_on_the_results": {"caution": ["Some or all of this alloy's cells have partly unmixed, into domains about as wide as a cell. So the values can depend on the cell's size, and needn't be a uniform glass's."]}, "run_times": ["r²SCAN ground state and Kubo–Greenwood sums in our DFT code (102 atoms): 199 s on 16 vCPUs (AMD EPYC)."]}